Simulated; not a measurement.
{"molecule": "SiHBrI", "what": "The cross section and rate for the ionisation of bromoiodosilyl radical by electrons, with its polarisability, in the gas", "formula": "HBrISi", "about": "Each species is calculated as one molecule in vacuum, in its lowest form found. Molecules are chosen to fill series, and some have never been made.", "series": ["The ions of SiBrIX, in the gas", "The ions of SiHIX, in the gas", "The ions of SiHBrX, in the gas", "The ions of SiHₙBrI, in the gas", "The ions of SiHBrₙI, in the gas", "The ions of SiHBrIₙ, in the gas"], "method": {"structure": "The lowest form found of the neutral, a doublet, from starts that the learned potential OrbMol-v2 proposed. It was relaxed in ωB97X-D3(BJ), in PySCF.", "cross_section": "The binary-encounter-Bethe (BEB) model of Kim and Rudd (Phys. Rev. A 50, 3954), a formula with no fitted constant, on the binding and kinetic energies of Hartree–Fock orbitals from PySCF 2.15.1. Those are in def2-TZVP. The level with the largest share (89%) of the orbital that ωB97X-D3(BJ)'s ion lacks is moved to ωB97M-V's vertical ionisation energy, as is any that lies above that, and the others keep Hartree–Fock's energies, which are often too deep. The rates depend strongly on those levels, so they're rougher than the peak. It's the total over all the ions that a collision gives, but leaves out excitation followed by autoionisation. Orbitals of like energies are listed together. Atoms beyond Ne have that basis uncontracted, and SBKJC core potentials, after Huo and Kim (Chem. Phys. Lett. 319, 576). Ionisation from those cores is left out.", "on_G₀W₀'s_levels": "The same sum, on ωB97X-D3(BJ)'s orbitals in that basis, with their binding energies from PySCF's G₀W₀ (density-fitted, by analytic continuation), and with no level moved. Each estimates a band of the photoelectron spectrum, without spin–orbit coupling, though beyond about 20 eV a real band often breaks up into satellites. Levels that DFT puts deeper than 40 eV only keep DFT's energies, and are marked so. A level's make-up is Löwdin's, in the free atoms' orbitals. Each spin has levels of its own, which only roughly stand for the ion's multiplets.", "dipole_and_polarisability": "ωB97M-V without its VV10 term, in PySCF, with all electrons in x2c-TZVPPall and diffuse functions. The polarisability is the electronic part alone, from the dipole in small static fields."}, "checks_against_measurements": ["On 13 measured peak cross sections of main-group molecules (etchants, CO2 and halides of Si, Ga, Ge and Sn), BEB on Hartree–Fock's levels is off by a mean of 1.54 Å² (20.6%), and it misses the limits that were set beforehand (20% in values, 50% in their differences, and 85% of those with the right sign). Its mean signed error is -9.8%, and its largest is 3.71 Å². Its differences between related molecules are 38% off, and 10 of the 11 that are clearly not zero have the right sign. On those 13, BEB on G₀W₀'s levels is off by 22.7%, and misses the limits too. On 7 more (alcohols, oxides of nitrogen and C2H2), which are too few to judge, the two are off by 12.5% and 20.6%, or 16.1% and 19.5% with a rough value for SiMe4.", "The rates, and the cross sections away from the peak, aren't checked.", "On 240 measured photoelectron bands up to 20 eV, of 50 small closed-shell molecules with no metal (matched in order), G₀W₀ is off by a mean of 0.24 eV (1.6%) and at most 1.0 eV, which passes the limit of 3% that was set beforehand. On 58 measured first bands of closed shells, many with heavy atoms, G₀W₀ is off by a mean of 0.15 eV (1.3%) and at most 0.5 eV, which passes the limit of 3% that was set beforehand. Radicals' aren't checked.", "On 16 measured polarisabilities (of hydrides, halides, three metallocenes and OsO4), ωB97M-V is off by a mean of 0.31 Å³ (3.6%), which passes the limit of 6% that was set beforehand, as do its trends. It had no case like this one, so this counts as unchecked."], "vertical_ionisation_energy_eV": {"ωB97M-V": 8.35, "PBE0-D3(BJ)": 8.43, "r²SCAN-D4": 8.42, "B2GP-PLYP-D3(BJ)": 8.34, "CCSD(T)": 8.33}, "Hartree–Fock_orbitals_[binding_eV,kinetic_eV,electrons]": [[9.3, 15.5, 1, "moved to the ionisation energy"], [10.5, 13.8, 3], [11.0, 14.4, 1], [11.6, 17.6, 2], [12.1, 16.2, 1], [12.9, 15.0, 2], [13.4, 15.2, 1], [13.9, 15.6, 1], [14.4, 15.2, 1], [18.0, 11.7, 1], [19.1, 11.1, 1], [25.0, 9.8, 2], [28.7, 12.5, 2]], "BEB_cross_section_Å²": {"10 eV": 0.253, "12 eV": 1.06, "15 eV": 3.27, "20 eV": 6.59, "30 eV": 10.4, "50 eV": 12.6, "70 eV": 12.5, "100 eV": 11.5, "200 eV": 8.37, "500 eV": 4.6, "1000 eV": 2.71}, "its_peak": {"eV": 57, "Å²": 12.7}, "BEB_rate_coefficient_for_Maxwellian_electrons_m³_per_s": {"kT = 2 eV": {"value": 5.9e-16, "with_the_methods'_highest_and_lowest_ionisation_energies": [5.8e-16, 6e-16]}, "kT = 3 eV": {"value": 4.2e-15, "with_the_methods'_highest_and_lowest_ionisation_energies": [4.2e-15, 4.2e-15]}, "kT = 5 eV": {"value": 2.4e-14, "with_the_methods'_highest_and_lowest_ionisation_energies": [2.4e-14, 2.4e-14]}, "kT = 10 eV": {"value": 1.1e-13, "with_the_methods'_highest_and_lowest_ionisation_energies": [1.1e-13, 1.1e-13]}}, "on_G₀W₀'s_levels": {"G₀W₀_levels_[binding_eV,kinetic_eV,electrons,make-up]": [[8.7, 15.6, 1, "39% Si 3p, 25% I 5p"], [10.2, 14.3, 3, "84% I 5p"], [10.6, 14.4, 1, "73% I 5p"], [11.1, 17.7, 2, "73% Br 4p"], [11.6, 15.6, 1, "75% Br 4p"], [12.0, 14.7, 1, "62% Br 4p, 21% Si 3p"], [12.6, 15.2, 2, "40% I 5p, 33% Br 4p"], [13.2, 15.4, 1, "40% Br 4p, 27% Si 3p"], [13.6, 15.3, 1, "37% Br 4p, 29% Si 3p"], [16.8, 11.6, 1, "37% Si 3s, 20% H 1s"], [17.4, 11.2, 1, "42% Si 3s"], [21.7, 10.1, 2, "80% I 5s"], [24.7, 12.6, 2, "82% Br 4s"]], "BEB_cross_section_Å²": {"10 eV": 0.181, "12 eV": 1.22, "15 eV": 3.75, "20 eV": 7.32, "30 eV": 11.4, "50 eV": 13.7, "70 eV": 13.5, "100 eV": 12.3, "200 eV": 8.92, "500 eV": 4.88, "1000 eV": 2.87}, "its_peak": {"eV": 56, "Å²": 13.7}, "BEB_rate_coefficient_for_Maxwellian_electrons_m³_per_s": {"kT = 2 eV": 6.4e-16, "kT = 3 eV": 4.7e-15, "kT = 5 eV": 2.7e-14, "kT = 10 eV": 1.2e-13}, "agreement": "Its first level, at 8.69 eV, is 3% above ωB97M-V's vertical ionisation energy without its spin–orbit shift. Its peak is 8% above that on Hartree–Fock's levels, and its rate at kT = 3 eV is 11% above theirs."}, "in_ωB97M-V": {"dipole_moment_D": 0.82, "mean_polarisability_Å³": 13.1}, "atoms_in_ωB97X-D3(BJ)_Å": "Si 0.000 0.000 0.000; H 1.088 -0.786 -0.635; Br 0.692 2.091 0.143; I -0.428 -0.911 2.188", "run_times": ["ωB97X-D3(BJ) relaxations of a neutral species, with its vibrations, and its single points in four functionals and with spin–orbit coupling, and its ions at that structure, its Hartree–Fock orbitals and its dipole in small fields, in PySCF (4 atoms): 295 s on 4 vCPUs (AMD EPYC).", "ωB97X-D3(BJ) single points of a neutral and its cation, with the neutral's Hartree–Fock orbitals and G0W0 levels, in PySCF (4 atoms): 73 s on 4 vCPUs (AMD EPYC)."]}